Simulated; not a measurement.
{"formula": "Y3Al5O12", "space_group": "Ia-3d", "property": "a dopant's or impurity's charge states, levels and formation energy", "of": {"defect": "V on Y's site"}, "series": ["Guests on Y's site in Y3Al5O12 (Ia-3d)", "V on Y's site in different crystals"], "results": {"r²SCAN": {"method": {"name": "r²SCAN supercell at one k-point, searched from several starting structures in PBEsol, with more supplied afterwards, corrected for its size, and set against HSE06's band edges, with the energies of the states that are stable or nearly so from a larger supercell of 160 atoms", "program": "VASP 6.6.1 for the supercells and the alignment of the band edges, and our DFT code for the host's permittivities, gap in HSE06 and competing phases, with our own scripts for the search, the relaxations and the size correction", "known_error": "As it's run here, against 45 measured levels of 3d metals on a site (19 in Si or Ge), this method was 0.21 eV off on average, or 17% of the gap (101% at worst), and mostly too high, where guessing mid-gap is 24% off. Any that it didn't find in the gap (8) count as at its edge. That missed our pass mark, since it often mistook the change from one guest to another. As it's run here, 30 levels of 3d metals were 0.19 eV from measured ones on average, or 22% of their mean depth, and mostly too high. Any that it didn't find in the gap (1) count as at its edge. The tests of the method as it's run here weren't blind: the calculation, and our rules for which values count, were refined after results on those cases had been seen, though nothing was fitted to them. With earlier builds and no larger supercell, a blind test passed our mark on 28 levels of Ti to Cu, nearly all in tetrahedral semiconductors, whose depths were 0.18 eV from measured ones on average (21% of the mean depth), though both in gaps of over 3.5 eV were 0.8 eV too high. Formation energies were checked only for 8 interstitial 3d metals in Si, and were 0.43 eV (16%) from measured ones on average, and mostly too low.", "formation_energies": "They are VASP's, all lowered by 0.08 eV, which is our DFT code's difference from it on single points at a charge of 0, each with its own elements. That is because VASP's PAW files here are lighter."}, "values": {"host_band_gap_in_HSE06_eV": 6.25, "stable_charges": [2, 1, 0, -1], "transition_levels": [{"charges": "+2/+1", "above_valence_band_eV": 1.2, "below_conduction_band_eV": 5.06}, {"charges": "+1/0", "above_valence_band_eV": 2.19, "below_conduction_band_eV": 4.06}, {"charges": "0/-1", "above_valence_band_eV": 4.57, "below_conduction_band_eV": 1.68}], "formation_energy_with_fermi_level_at_valence_band_top_eV": {"+2": -2.3, "+1": -1.1, "0": 1.09, "-1": 5.66}, "formation_energy_with_fermi_level_in_mid_gap_eV": 1.09, "growth_for_these_energies": {"favours_the_defect": "most", "chemical_potentials_from_elements_at_0_K_eV": {"V": -2.13, "Y": -5.54}, "in_equilibrium_with": ["solid V₂O₃ from the Materials Project", "solid Al₂O₃ from the Materials Project"]}, "unpaired_electrons": {"+2": 0, "+1": 1, "0": 2, "-1": 3}, "capture_of_a_carrier": {"charge_before": 1, "captures": "electron", "zero_phonon_line_eV": 4.06, "relaxation_energy_eV": 0.98, "mean_phonon_energy_meV": 75, "huang_rhys_factor": 13.1, "classical_barrier_to_nonradiative_capture_eV": 2.44, "emission_peak_if_radiative_eV": 3.09, "emission_width_at_300_K_eV": 0.67}}, "bader_charges": {"method": "Bader's partition of r²SCAN's density in our DFT code, on VASP's structures and spins, in units of e. They are usually much smaller than formal charges.", "by_the_cell's_charge": {"+2": {"guest": 2.35, "atom_that_it_replaces": 2.25, "nearest_neighbours": [{"element": "O", "count": 6, "mean_charge": -1.41, "in_the_perfect_crystal": -1.64}]}, "+1": {"guest": 2.18, "atom_that_it_replaces": 2.25, "nearest_neighbours": [{"element": "O", "count": 6, "mean_charge": -1.51, "in_the_perfect_crystal": -1.64}]}, "0": {"guest": 1.94, "atom_that_it_replaces": 2.25, "nearest_neighbours": [{"element": "O", "count": 6, "mean_charge": -1.59, "in_the_perfect_crystal": -1.64}]}, "−1": {"guest": 1.52, "atom_that_it_replaces": 2.25, "nearest_neighbours": [{"element": "O", "count": 6, "mean_charge": -1.64, "in_the_perfect_crystal": -1.64}]}}}, "second_code": {"method": "Our DFT code repeated the stable states in r²SCAN as single points on VASP's structures and spins, with its own PAW files and its own energies of the elements. It then searched each for a lower electronic state, with the spin free and the atoms held. The structures, the band edges, any change in a larger supercell and any hydrogen-like estimate are taken from the first calculation, so those aren't checked.", "levels_above_valence_band": {"(+2/+1)": {"VASP_eV": 1.2, "dft_eV": 1.25, "difference_as_percent_of_the_gap": 0.9}, "(+1/0)": {"VASP_eV": 2.19, "dft_eV": 2.23, "difference_as_percent_of_the_gap": 0.6}, "(0/−1)": {"VASP_eV": 4.57, "dft_eV": 4.59, "difference_as_percent_of_the_gap": 0.3}}, "formation_energy_from_the_elements_in_mid_gap": {"VASP_eV": 4.58, "dft_eV": 4.5, "difference_as_percent": -1.8}, "search_by_charge": {"+2": "It found no state more than 0.05 eV lower.", "+1": "It found no state more than 0.05 eV lower.", "0": "It found no state more than 0.05 eV lower.", "−1": "It found no state more than 0.05 eV lower."}}, "g0w0": {"method": "Our DFT code ran G₀W₀ from r²SCAN, without spin–orbit coupling, on the host's own cell, with a k-mesh of 2×2×2, and on the defect's closed shells, with the supercell's 80 sites and one k-point. A closed shell's quasiparticle gives the level with the atoms held, and our own code corrects that for the cell's size, taking its charge as a point. VASP's energy of the relaxation that follows is added where an electron leaves, and subtracted where one arrives. A level that takes several electrons at once is the mean of its steps. These levels weren't converged in the cell's size or checked against measurements, and a d or f level can depend strongly on the functional from which G₀W₀ starts.", "host's_gap_eV": 7.38, "levels": {"(+2/+1)": {"r²SCAN's_level_as_percent_of_HSE06's_gap": 19, "G₀W₀'s_level_above_its_valence_band_eV": 1.38, "as_percent_of_its_gap": 19, "steps": [{"from_charge": 2, "to_charge": 1, "G₀W₀'s_level_with_the_atoms_held_eV": 2.32, "r²SCAN's_relaxation_energy_eV": 0.95, "change_in_a_larger_supercell_eV": 0.01}]}}}}, "HSE06": {"method": {"name": "HSE06 supercell at one k-point, with the atoms relaxed from where r²SCAN left them after a search in PBEsol, and from the structures that were supplied afterwards, and corrected for its size, with r²SCAN's changes of energy in a larger supercell of 160 atoms", "program": "Our DFT code, after the semilocal runs in VASP 6.6.1, with our own scripts for the search, the relaxations and the size correction", "known_error": "As it's run here, against 45 measured levels of 3d metals on a site (19 in Si or Ge), this method was 0.18 eV off on average, or 16% of the gap (101% at worst), where guessing mid-gap is 24% off. Any that it didn't find in the gap (7) count as at its edge. That missed our pass mark, since it often mistook the change from one guest to another. As it's run here, 30 levels of 3d metals were 0.18 eV from measured ones on average, or 21% of their mean depth. Any that it didn't find in the gap (5) count as at its edge. The tests of the method as it's run here weren't blind: the calculation, and our rules for which values count, were refined after results on those cases had been seen, though nothing was fitted to them."}, "values": {"host_band_gap_eV": 6.28, "stable_charges": [2, 1, 0, -1], "transition_levels": [{"charges": "+2/+1", "above_valence_band_eV": 0.75, "below_conduction_band_eV": 5.53}, {"charges": "+1/0", "above_valence_band_eV": 1.82, "below_conduction_band_eV": 4.46}, {"charges": "0/-1", "above_valence_band_eV": 4.41, "below_conduction_band_eV": 1.87}], "capture_of_a_carrier": {"charge_before": -1, "captures": "hole", "zero_phonon_line_eV": 4.41, "relaxation_energy_eV": 1.21, "mean_phonon_energy_meV": 68, "huang_rhys_factor": 17.8, "classical_barrier_to_nonradiative_capture_eV": 2.13, "emission_peak_if_radiative_eV": 3.21, "emission_width_at_300_K_eV": 0.72}}}, "DD-RSH-CAM": {"method": {"name": "DD-RSH-CAM supercell at one k-point, with the atoms relaxed from where r²SCAN left them after a search in PBEsol, and from the structures that were supplied afterwards, and corrected for its size, with r²SCAN's changes of energy in a larger supercell of 160 atoms", "program": "Our DFT code, after the semilocal runs in VASP 6.6.1, with our own scripts for the search, the relaxations and the size correction", "known_error": "As it's run here, against 42 measured levels of 3d metals on a site (19 in Si or Ge), this method was 0.23 eV off on average, or 19% of the gap (89% at worst), where guessing mid-gap is 24% off. Any that it didn't find in the gap (7) count as at its edge. That missed our pass mark, since it often mistook the change from one guest to another. It gave no value for 3 more. As it's run here, 27 levels of 3d metals were 0.44 eV from measured ones on average, or 51% of their mean depth. We count that as a miss. Any that it didn't find in the gap (7) count as at its edge. It gave no value for 3 more, which may be the harder ones. The tests of the method as it's run here weren't blind: the calculation, and our rules for which values count, were refined after results on those cases had been seen, though nothing was fitted to them."}, "values": {"host_band_gap_eV": 8.08, "stable_charges": [2, 1, 0, -1, -2], "transition_levels": [{"charges": "+2/+1", "above_valence_band_eV": 1.17, "below_conduction_band_eV": 6.91}, {"charges": "+1/0", "above_valence_band_eV": 2.24, "below_conduction_band_eV": 5.84}, {"charges": "0/-1", "above_valence_band_eV": 5.35, "below_conduction_band_eV": 2.72}, {"charges": "-1/-2", "above_valence_band_eV": 7.95, "below_conduction_band_eV": 0.13}], "capture_of_a_carrier": {"charge_before": -1, "captures": "hole", "zero_phonon_line_eV": 5.35, "relaxation_energy_eV": 1.35, "mean_phonon_energy_meV": 70, "huang_rhys_factor": 19.4, "classical_barrier_to_nonradiative_capture_eV": 2.96, "emission_peak_if_radiative_eV": 4.0, "emission_width_at_300_K_eV": 0.77}}}}, "agreement": "The functionals r²SCAN, HSE06 and DD-RSH-CAM agree that this defect can turn positive (a donor level) or negative (an acceptor level), but not on its charges: in r²SCAN and HSE06 it is stable at a charge of +2, +1, 0 and −1; in DD-RSH-CAM at +2, +1, 0, −1 and −2. A level counts here however deep it is, and needn't dope the crystal. Of the levels that can be compared, (+2/+1) differs most: r²SCAN, HSE06 and DD-RSH-CAM put it 19%, 12% and 14% of the way up their gaps, and differ by 7% of the gap. These results aren't independent: they share the structures that were supplied, the hybrids otherwise start from r²SCAN's structures and spins, or from each other's, and try no other charge, and r²SCAN takes HSE06's band edges.", "formation_energy_from_the_elements_in_mid_gap": {"about": "The guest comes from its element at 0 K, and any atom that it replaces returns to its own, so no compound limits their chemical potentials. The Fermi level is in the middle of HSE06's gap, and each method has its own lowest charge there. The elements have r²SCAN's structures and magnetic orders in each method, but for weak moments and moves worth under 0.05 eV, and any change that r²SCAN found in a larger supercell is added in each. Unless it's noted otherwise, the r²SCAN and rev-vdW-DF2 values are VASP's, shifted by our DFT code's difference from it on single points in r²SCAN. The HSE06 value comes from the same code and supercells as its levels, with no dispersion forces. The rev-vdW-DF2 value comes from single points in VASP on r²SCAN's structures and spins, at each charge within 0.5 eV of the lowest in r²SCAN. HSE06's and rev-vdW-DF2's formation energies haven't been checked against measurements. HSE06's value rests on elemental V and Y, and a hybrid is poorly suited to a metal with partly filled d bands.", "r²SCAN": {"program": "VASP, shifted towards our DFT code", "charge": 0, "energy_eV": 4.5}, "HSE06": {"program": "our DFT code", "charge": 0, "energy_eV": 3.73, "by_charge_with_fermi_level_at_valence_band_top_eV": {"+2": 1.16, "+1": 1.91, "0": 3.73, "−1": 8.15}}, "rev-vdW-DF2": {"program": "VASP, shifted towards our DFT code", "charge": 0, "energy_eV": 4.97}, "agreement": {"on_the_sign": "they agree", "spread_eV": 1.24, "spread_as_percent_of_the_mean_size": 28}}, "explaining_quantities": {"about": "These are for the first supercell, and the charges that came out stable, except those whose energy is only an estimate. Each functional relaxes from the last one's structure, and stops once it's predicted to gain under 8 meV more (16 in r²SCAN, after its first step), so distances may be a few hundredths of an Å off its own minimum, or still the last one's. One k-point can split bonds that should be equal, by as much as 6% for a soft centre in a narrow gap, and so a splitting of that size doesn't show a real distortion. A guest's move off its site may be false too. Orbitals are Kohn–Sham ones at the supercell's one k-point, which misses the band edges, and count from that functional's own valence-band top with no correction for the cell's charge, so they aren't transition levels. The nearest atoms needn't all be bonded.", "host_band_edges_on_r²SCAN's_structure_with_the_mean_potentials_aligned": {"r²SCAN": {"valence_band_top_eV": 0.0, "conduction_band_bottom_eV": 5.12}, "HSE06": {"valence_band_top_eV": -0.83, "conduction_band_bottom_eV": 5.42}}, "host_static_permittivity_in_r²SCAN_principal_values": [11.2, 11.2, 11.2], "r²SCAN": {"moments_and_shares": "within VASP's atomic spheres", "nearest_atoms_of_the_replaced_atom_Å": {"O": [2.31, 2.31, 2.31, 2.31, 2.44, 2.44, 2.44, 2.44]}, "by_charge": {"+2": {"nearest_atoms_Å": {"O": [1.92, 1.92, 1.95, 1.99, 2.02, 2.04], "Al": [2.94, 2.95]}, "guest_off_its_site_Å": 0.53, "largest_move_of_a_host_atom_Å": 0.51, "the_cell's_moment_μB": 0, "highest_filled_orbital": {"eV": 0.07, "percent_on_the_guest": 0}, "lowest_empty_orbital": {"eV": 1.17, "percent_on_the_guest": 83}}, "+1": {"no_atom_moved_in_this_functional": true, "nearest_atoms_Å": {"O": [2.06, 2.07, 2.08, 2.08, 2.09, 2.1, 2.74, 2.75]}, "guest_off_its_site_Å": 0.3, "largest_move_of_a_host_atom_Å": 0.3, "the_cell's_moment_μB": 1, "moment_on_the_guest_μB": 1.1, "highest_filled_orbital": {"eV": 0.67, "percent_on_the_guest": 79}, "lowest_empty_orbital": {"eV": 1.58, "percent_on_the_guest": 81}}, "0": {"no_atom_moved_in_this_functional": true, "nearest_atoms_Å": {"O": [2.13, 2.13, 2.14, 2.15, 2.19, 2.2, 2.78, 2.8]}, "guest_off_its_site_Å": 0.32, "largest_move_of_a_host_atom_Å": 0.21, "the_cell's_moment_μB": 2, "moment_on_the_guest_μB": 1.89, "highest_filled_orbital": {"eV": 1.59, "percent_on_the_guest": 83}, "lowest_empty_orbital": {"eV": 3.51, "percent_on_the_guest": 87}}, "-1": {"nearest_atoms_Å": {"O": [2.16, 2.16, 2.2, 2.2, 2.4, 2.4, 2.95, 2.95]}, "guest_off_its_site_Å": 0.43, "largest_move_of_a_host_atom_Å": 0.16, "the_cell's_moment_μB": 3, "moment_on_the_guest_μB": 2.64, "highest_filled_orbital": {"eV": 3.87, "percent_on_the_guest": 90}, "lowest_empty_orbital": {"eV": 5.41, "percent_on_the_guest": 1}}}}, "HSE06": {"moments_and_shares": "Hirshfeld's and Voronoi's, in our DFT code", "nearest_atoms_of_the_replaced_atom_Å": {"O": [2.3, 2.3, 2.31, 2.31, 2.44, 2.44, 2.44, 2.44]}, "by_charge": {"+2": {"nearest_atoms_Å": {"O": [1.87, 1.87, 1.87, 1.91, 2.02, 2.05], "Al": [2.94, 2.94]}, "guest_off_its_site_Å": 0.63, "largest_move_of_a_host_atom_Å": 0.63, "the_cell's_moment_μB": 0, "highest_filled_orbital": {"eV": 0.1, "percent_on_the_guest": 0}, "lowest_empty_orbital": {"eV": 2.78, "percent_on_the_guest": 76}}, "+1": {"nearest_atoms_Å": {"O": [1.97, 1.98, 2.0, 2.05, 2.05, 2.12], "Al": [2.94, 2.94]}, "guest_off_its_site_Å": 0.49, "largest_move_of_a_host_atom_Å": 0.38, "the_cell's_moment_μB": 1, "moment_on_the_guest_μB": 1.0, "highest_filled_orbital": {"eV": 0.12, "percent_on_the_guest": 8}, "lowest_empty_orbital": {"eV": 3.19, "percent_on_the_guest": 78}}, "0": {"nearest_atoms_Å": {"O": [2.12, 2.12, 2.13, 2.14, 2.19, 2.19, 2.8, 2.81]}, "guest_off_its_site_Å": 0.34, "largest_move_of_a_host_atom_Å": 0.21, "the_cell's_moment_μB": 2, "moment_on_the_guest_μB": 1.87, "highest_filled_orbital": {"eV": 1.0, "percent_on_the_guest": 65}, "lowest_empty_orbital": {"eV": 5.2, "percent_on_the_guest": 80}}, "-1": {"nearest_atoms_Å": {"O": [2.16, 2.16, 2.2, 2.2, 2.4, 2.4], "Al": [2.96, 2.96]}, "guest_off_its_site_Å": 0.44, "largest_move_of_a_host_atom_Å": 0.16, "the_cell's_moment_μB": 3, "moment_on_the_guest_μB": 2.68, "highest_filled_orbital": {"eV": 3.53, "percent_on_the_guest": 82}, "lowest_empty_orbital": {"eV": 6.58, "percent_on_the_guest": 0}}}}, "DD-RSH-CAM": {"moments_and_shares": "Hirshfeld's and Voronoi's, in our DFT code", "nearest_atoms_of_the_replaced_atom_Å": {"O": [2.3, 2.3, 2.3, 2.3, 2.46, 2.46, 2.46, 2.46]}, "by_charge": {"+2": {"nearest_atoms_Å": {"O": [1.81, 1.85, 1.85, 1.86, 2.01, 2.05], "Al": [2.92, 2.93]}, "guest_off_its_site_Å": 0.69, "largest_move_of_a_host_atom_Å": 0.72, "the_cell's_moment_μB": 0, "highest_filled_orbital": {"eV": 0.1, "percent_on_the_guest": 0}, "lowest_empty_orbital": {"eV": 5.12, "percent_on_the_guest": 76}}, "+1": {"nearest_atoms_Å": {"O": [1.95, 1.97, 1.98, 2.01, 2.05, 2.1], "Al": [2.94, 2.94]}, "guest_off_its_site_Å": 0.53, "largest_move_of_a_host_atom_Å": 0.4, "the_cell's_moment_μB": 1, "moment_on_the_guest_μB": 1.02, "highest_filled_orbital": {"eV": 0.12, "percent_on_the_guest": 0}, "lowest_empty_orbital": {"eV": 5.35, "percent_on_the_guest": 78}}, "0": {"nearest_atoms_Å": {"O": [2.09, 2.09, 2.1, 2.1, 2.21, 2.21, 2.94], "Al": [2.94]}, "guest_off_its_site_Å": 0.41, "largest_move_of_a_host_atom_Å": 0.22, "the_cell's_moment_μB": 2, "moment_on_the_guest_μB": 1.88, "highest_filled_orbital": {"eV": 0.23, "percent_on_the_guest": 19}, "lowest_empty_orbital": {"eV": 7.63, "percent_on_the_guest": 80}}, "-1": {"nearest_atoms_Å": {"O": [2.17, 2.17, 2.2, 2.2, 2.41, 2.41], "Al": [2.96, 2.96]}, "guest_off_its_site_Å": 0.44, "largest_move_of_a_host_atom_Å": 0.17, "the_cell's_moment_μB": 3, "moment_on_the_guest_μB": 2.72, "highest_filled_orbital": {"eV": 2.82, "percent_on_the_guest": 79}, "lowest_empty_orbital": {"eV": 8.39, "percent_on_the_guest": 0}}, "-2": {"nearest_atoms_Å": {"O": [2.18, 2.19, 2.29, 2.35, 2.36, 2.56, 2.62, 2.64]}, "guest_off_its_site_Å": 0.1, "largest_move_of_a_host_atom_Å": 0.18, "the_cell's_moment_μB": 2, "moment_on_the_guest_μB": 2.73, "highest_filled_orbital": {"eV": 6.15, "percent_on_the_guest": 0}, "lowest_empty_orbital": {"eV": 8.54, "percent_on_the_guest": 0}}}}}, "structure": {"host": {"relaxed_in": "r²SCAN", "relaxed_by": "our DFT code", "cell": {"a": 12.01}, "sites": [["Y", "24c", 0.125, 0, 0.25], ["Al", "16a", 0, 0, 0], ["Al", "24d", 0.375, 0, 0.25], ["O", "96h", 0.0307, 0.0504, 0.649]], "starting_structure": "a measured one from the Crystallography Open Database"}, "defect_in_r²SCAN": {"supercell_vectors_Å": [[6.005, 6.005, -6.005], [6.005, 6.005, 6.005], [6.005, -6.005, -6.005]], "the_16_nearest_atoms_from_the_guest_by_charge_Å": {"+2": [["O", -0.27, 1.89, 0.13], ["O", 0.26, 0.13, 1.9], ["O", 1.45, -1.3, 0.19], ["O", -1.47, 0.19, -1.33], ["O", -1.63, -0.85, 0.83], ["O", 1.63, 0.85, -0.88], ["Al", 2.89, -0.34, -0.39], ["Al", -2.9, -0.38, -0.36], ["O", -0.33, -2.93, -0.74], ["O", 0.32, -0.74, -2.93], ["Al", -1.54, -0.36, 2.69], ["Al", 1.54, 2.7, -0.37], ["Al", 1.55, 1.2, 2.64], ["Al", -1.55, 2.64, 1.19], ["O", 2.13, 2.31, 1.41], ["O", -2.14, 1.42, 2.31]], "+1": [["O", 1.68, 0.95, -0.7], ["O", -1.68, -0.72, 0.96], ["O", -1.61, 0.33, -1.28], ["O", -0.28, 2.05, 0.23], ["O", 0.29, 0.22, 2.06], ["O", 1.61, -1.3, 0.35], ["O", 0.31, -0.59, -2.66], ["O", -0.31, -2.67, -0.59], ["Al", -2.93, -0.22, -0.21], ["Al", 2.93, -0.22, -0.21], ["Al", 1.51, 2.8, -0.19], ["Al", -1.5, -0.2, 2.81], ["Al", -1.52, 2.77, 1.33], ["Al", 1.52, 1.32, 2.78], ["Al", -1.44, -0.25, -3.2], ["Al", 1.44, -3.21, -0.23]], "0": [["O", -0.27, 2.1, 0.21], ["O", 0.27, 0.21, 2.11], ["O", 1.74, 0.96, -0.8], ["O", -1.75, -0.81, 0.97], ["O", -1.69, 0.4, -1.34], ["O", 1.69, -1.35, 0.4], ["O", 0.3, -0.61, -2.7], ["O", -0.3, -2.72, -0.6], ["Al", 2.93, -0.23, -0.22], ["Al", -2.93, -0.23, -0.22], ["Al", 1.5, 2.77, -0.21], ["Al", -1.5, -0.22, 2.78], ["Al", -1.51, 2.77, 1.3], ["Al", 1.51, 1.3, 2.77], ["Al", -1.45, -0.24, -3.19], ["Al", 1.45, -3.2, -0.23]], "-1": [["O", 0.29, 0.11, 2.14], ["O", -0.29, 2.14, 0.11], ["O", 1.8, 0.91, -0.88], ["O", -1.81, -0.88, 0.91], ["O", -1.82, 0.33, -1.53], ["O", 1.82, -1.53, 0.33], ["O", 0.29, -0.68, -2.86], ["O", -0.29, -2.86, -0.68], ["Al", 2.93, -0.32, -0.3], ["Al", -2.93, -0.3, -0.32], ["Al", 1.5, 2.7, -0.29], ["Al", -1.5, -0.3, 2.7], ["Al", 1.52, 1.22, 2.73], ["Al", -1.52, 2.73, 1.22], ["O", 2.12, 2.34, 1.5], ["O", -2.12, 1.5, 2.34]]}}}, "notes": {"on all the methods": ["Charges from +2 to −2 were calculated, in a supercell of 80 atoms whose images lie 10.4 Å apart. There, at one mean-value k-point, away from Γ, VASP relaxed 62 defect structures with PBEsol, and then, with r²SCAN, the best at each charge that the defect held. A relaxation stops, often at its first step in the second functional, once it is predicted to gain under 4 meV more in the first or 8 meV in the second (16 after its first step), and that gain is counted. One that runs out of steps may have up to 50 meV left. The size correction (after Kumagai and Oba) uses a static permittivity of 11.2. Of the structures in PBEsol, 24 began from random distortions, at charges of +2, +1, 0 and −1. Where PBEsol left other forms near the best there, the lowest few were relaxed in r²SCAN too. Last, four in PBEsol began from the best structure of a nearby charge. That stage, with its finds carried to nearby charges, lowered the first supercell's own state by 0.24 eV at +2. Since the first supercell's size can decide between close structures, two more of them, at charges of +1 and −1, were relaxed in r²SCAN in a larger one too. No clearly lower state came of that. Afterwards the best structure was relaxed again in r²SCAN with another net moment: 2 μB at −2 and 4 μB at −2. Such starting structures were picked by the spins that a hybrid or a second code had found in a first pass, by close d orbitals, or by the next charge's new spin. That gave a lower state, in the first supercell by 0.88 eV at −2 (from 0 to 2 μB). With 4 μB at −2 it came to no usable end. After all that, one more structure was supplied, since other runs of ours suggested a lower state or a further stable charge. At −2 there was one from an earlier pass of this study, which the present one had replaced or dropped. That one was relaxed in r²SCAN in the first supercell and, if it was sound there, in the larger one, which decides. At −2 it came to no usable end in r²SCAN.", "Only the nearest neighbours are listed, so longer bonds may be left out.", "Every value leaves out spin–orbit coupling, which in r²SCAN hardly changes the host's gap.", "The host was relaxed with its symmetry kept. On a coarser k-mesh that both codes took, VASP's gap with the supercell's PAW files differs from our DFT code's in HSE06 by +0.012 eV (+0.2%).", "DD-RSH-CAM's share of exact exchange comes from the electronic permittivity in r²SCAN, and wasn't made self-consistent. Fitted to the screening in the random-phase approximation on r²SCAN's bands, its inverse range is 1.45 Å⁻¹.", "The search can still miss a lower structure. In 91 settled defects of a random sample, twelve further random starting structures at each charge that they held lowered the least energy at some Fermi level by over 0.1 eV in 11, in r²SCAN's first supercell. The median of those falls was 0.4 eV (17% of the gap), and the largest 1.9 eV. Counting unstable charges too, 27 of 424 states fell by over 0.1 eV. This record's values include no such further random structures.", "At a charge of +2, the search's last stage replaced its earlier state, for a gain of under 0.5 eV. That earlier state could still be the lower in a larger supercell or a hybrid.", "To scale any error here, 0.1 eV is 1.6% of this crystal's gap in HSE06. The tests and other runs of ours that the methods' notes cite mostly used earlier builds of the programs."], "on r²SCAN": ["Aligned by the mean electrostatic potential, HSE06's valence-band top lies 0.83 eV below r²SCAN's, and its conduction-band bottom 0.31 eV above r²SCAN's, whose gap is 5.12 eV with the supercell's settings. Unless it is said below, a deep level stays put while those edges move, so its depth changes by that edge's shift.", "With r²SCAN, VASP also relaxed the states that are stable or nearly so in a larger supercell, of 160 atoms whose images lie 12.0 Å apart, and corrected them likewise. That changed their energies by −0.06 eV at +2, −0.05 eV at +1, −0.01 eV at 0 and +0.01 eV at −1. The results include those changes, while the structures and the relaxation that follows a capture are the first cell's. Any other charge takes the change of the nearest one that was repeated. Counting from the valence-band top, the first cell alone gave (+2/+1) at 1.18 eV; (+1/0) at 2.15 eV; (0/−1) at 4.55 eV.", "At a charge of +2, it has 6 O at 1.92 to 2.04 Å, where Y had 8 O at 2.31 to 2.44 Å (of which 2 O are now 3.04 Å away), and lies 0.5 Å off the site. At a charge of +1, with one unpaired electron and 87% of the atoms' spin on one V, it has 6 O at 2.06 to 2.10 Å, where Y had 8 O at 2.31 to 2.44 Å (of which 2 O are now 2.75 Å away), and lies 0.3 Å off the site. At a charge of 0, with two unpaired electrons and 97% of the atoms' spin on one V, it has 6 O at 2.13 to 2.20 Å, where Y had 8 O at 2.31 to 2.44 Å (of which 2 O are now 2.79 Å away), and lies 0.3 Å off the site. At a charge of −1, with three unpaired electrons and 98% of the atoms' spin on one V, it has 6 O at 2.16 to 2.40 Å, where Y had 8 O at 2.31 to 2.44 Å (of which 2 O are now 2.95 Å away), and lies 0.4 Å off the site.", "At a charge of +1 the defect can capture an electron from the conduction-band bottom, which frees 4.06 eV. The atoms then move, by 1.2 amu^½ Å in mass-weighted distance, and give 0.98 eV to phonons, so the emission peaks at 3.09 eV. Of that relaxation, 0.41 eV is the correction for the cell's size, mostly for the ions' polarisation beyond it. The motion and its forces are only those within the cell. By the forces that set off that motion, the phonons' mean energy is 75 meV, and so the Huang–Rhys factor is 13. That makes the band 0.64 eV wide at half its height in the cold, and 0.67 eV at 300 K. The two states' parabolas cross 2.4 eV up, which is the classical barrier to capture without light. Any error in HSE06's gap passes into these energies. Stiff modes rule the phonons' mean energy, so the Huang–Rhys factor is a lower bound. This isn't the light of a transition within V's own d or f shells, which wasn't calculated. The electron is taken from its band's edge, though by this method it first traps itself in this crystal, by perhaps 0.25 eV, which would lower the zero-phonon line by as much. In our tests of an earlier version of this method in GaN, emission peaks were 0.15 to 0.9 eV too low, or 4 to 26% of its gap.", "Where V has a partly filled d or f shell, its levels are less sure, since r²SCAN misplaces such a shell.", "These numbers aren't settled, and are only for information. With the Fermi level at the valence-band top, the formation energy came out at 12.93 eV at a charge of −2.", "O₂ is taken as no richer than at 1000 K and 1 bar, and all else is at 0 K. With the Fermi level less than 1.15 eV above the valence-band top, or less than 0.59 eV below the conduction-band bottom, its energy is below zero, so it would form until it had pushed the Fermi level back.", "HSE06 often makes so wide a gap too narrow, by a few tenths of an eV or, in the widest, by over 2 eV, so levels may lie further from one edge or both than is given, and one just inside the true gap may be missed. The edges' error also passes into the formation energies of charged states, and of those with a shallow or localised carrier.", "The chemical potentials rest on energies at 0 K in r²SCAN, by our DFT code, of the elements, the host and any competing phases, each relaxed within its symmetry and searched for lower magnetic states in small cells. Those phases were picked from lists of known and predicted crystals by earlier calculations and learned potentials' estimates, so one may have been missed. Unmeasured cells that seem to be only the host with a little of the guest weren't counted.", "The formation energy depends only on the difference between the two chemical potentials, and other pairs may give the same."], "on HSE06": ["Our DFT code then relaxed the perfect cell and seven of the defect's structures in HSE06, on the same lattice. The perfect cell's atoms moved by up to 0.01 Å, which gained 0.02 eV, and the defect's structures were given the same moves beforehand. The valence-band top and the gap of 6.28 eV are HSE06's by our DFT code for the crystal's own cell, whose atoms were relaxed likewise, but on a k-mesh and with its symmetry kept. That widened the gap by 0.03 eV.", "At each structure's end our DFT code searched for a lower electronic state, with the net spin free. The atoms were held in that search, so it can miss a state that is lower only once they have moved. For the states that count it found none more than 0.03 eV lower.", "Last, this hybrid relaxed the defect straight from each supplied structure. At −2 that gave the state that counts, whose gain on relaxing is from there.", "With r²SCAN, VASP also relaxed the states that are stable or nearly so in a larger supercell, of 160 atoms whose images lie 12.0 Å apart, and corrected them likewise. That changed their energies by −0.06 eV at +2, −0.05 eV at +1, −0.01 eV at 0 and +0.01 eV at −1. HSE06 wasn't run in that cell, and its energies at those charges are given the same changes. Any other charge takes the change of the nearest one that was repeated.", "As the Fermi level rises through the gap, the defect's charge goes from +2 to +1, then 0, then −1. (+2/+1) lies 0.75 eV above the valence-band top and 5.53 eV below the conduction-band bottom. (+1/0) lies 1.82 eV above the valence-band top and 4.46 eV below the conduction-band bottom. (0/−1) lies 4.41 eV above the valence-band top and 1.87 eV below the conduction-band bottom.", "Counting from the valence-band top, the study from r²SCAN's energies, in HSE06's gap of 6.25 eV on r²SCAN's structure, has (+2/+1) at 1.20 eV; (+1/0) at 2.19 eV; (0/−1) at 4.57 eV.", "At a charge of +2, it has 6 O at 1.87 to 2.05 Å, where Y had 8 O at 2.30 to 2.44 Å (of which 2 O are now 3.21 Å away), and lies 0.6 Å off the site. At a charge of +1, with one unpaired electron and 93% of the atoms' spin on one V, it has 6 O at 1.97 to 2.12 Å, where Y had 8 O at 2.30 to 2.44 Å (of which 2 O are now 3.02 Å away), and lies 0.5 Å off the site. At a charge of 0, with two unpaired electrons and 94% of the atoms' spin on one V, it has 6 O at 2.12 to 2.19 Å, where Y had 8 O at 2.30 to 2.44 Å (of which 2 O are now 2.81 Å away), and lies 0.3 Å off the site. At a charge of −1, with three unpaired electrons and 89% of the atoms' spin on one V, it has 6 O at 2.16 to 2.40 Å, where Y had 8 O at 2.30 to 2.44 Å (of which 2 O are now 2.96 Å away), and lies 0.4 Å off the site.", "The defect's own relaxation in HSE06 gained 0.12 eV at +2, 0.09 eV at +1, 0.01 eV at 0, 0.01 eV at −1 and 0.01 eV at −2.", "At a charge of −1 the defect can capture a hole from the valence-band top, which frees 4.41 eV. The atoms then move, by 1.7 amu^½ Å in mass-weighted distance, and give 1.21 eV to phonons, so the emission peaks at 3.21 eV. Of that relaxation, 0.43 eV is the correction for the cell's size, mostly for the ions' polarisation beyond it. The motion and its forces are only those within the cell. By the forces that set off that motion, the phonons' mean energy is 68 meV, and so the Huang–Rhys factor is 18. That makes the band 0.67 eV wide at half its height in the cold, and 0.72 eV at 300 K. The two states' parabolas cross 2.1 eV up, which is the classical barrier to capture without light. Any error in HSE06's gap passes into these energies. Stiff modes rule the phonons' mean energy, so the Huang–Rhys factor is a lower bound. This isn't the light of a transition within V's own d or f shells, which wasn't calculated. This hybrid's light, as it's calculated here, wasn't checked against measurement.", "Where V has a partly filled d or f shell, its levels are less sure, since its starting structures and spins come mostly from semilocal functionals, and a hybrid too can misplace such a shell.", "HSE06 often makes so wide a gap too narrow, by a few tenths of an eV or, in the widest, by over 2 eV, so levels may lie further from one edge or both than is given, and one just inside the true gap may be missed."], "on DD-RSH-CAM": ["Our DFT code then relaxed the perfect cell and seven of the defect's structures in DD-RSH-CAM, on the same lattice. The perfect cell's atoms moved by up to 0.02 Å, which gained 0.08 eV, and the defect's structures were given the same moves beforehand. The valence-band top and the gap of 8.08 eV are DD-RSH-CAM's by our DFT code for the crystal's own cell, whose atoms were relaxed likewise, but on a k-mesh and with its symmetry kept. That widened the gap by 0.01 eV. DD-RSH-CAM's share of exact exchange falls from 100% at short range to 29% at long range, which is the inverse of the crystal's electronic permittivity, and is half way between at 0.3 Å.", "At each structure's end our DFT code searched for a lower electronic state, with the net spin free. The atoms were held in that search, so it can miss a state that is lower only once they have moved. For the states that count it found none more than 0.03 eV lower.", "Last, this hybrid relaxed the defect straight from each supplied structure. At −2 that gave the state that counts, whose gain on relaxing is from there.", "With r²SCAN, VASP also relaxed the states that are stable or nearly so in a larger supercell, of 160 atoms whose images lie 12.0 Å apart, and corrected them likewise. That changed their energies by −0.06 eV at +2, −0.05 eV at +1, −0.01 eV at 0 and +0.01 eV at −1. DD-RSH-CAM wasn't run in that cell, and its energies at those charges are given the same changes. Any other charge takes the change of the nearest one that was repeated.", "As the Fermi level rises through the gap, the defect's charge goes from +2 to +1, then 0, then −1, then −2. (+2/+1) lies 1.17 eV above the valence-band top and 6.91 eV below the conduction-band bottom. (+1/0) lies 2.24 eV above the valence-band top and 5.84 eV below the conduction-band bottom. (0/−1) lies 5.35 eV above the valence-band top and 2.72 eV below the conduction-band bottom. (−1/−2) lies 7.95 eV above the valence-band top and 0.13 eV below the conduction-band bottom.", "Counting from the valence-band top, the study from r²SCAN's energies, in HSE06's gap of 6.3 eV, has (+2/+1) at 1.20 eV; (+1/0) at 2.19 eV; (0/−1) at 4.57 eV. That puts (+2/+1) 5.06 eV, (+1/0) 4.06 eV and (0/−1) 1.68 eV below HSE06's conduction-band bottom.", "At a charge of +2, it has 6 O at 1.81 to 2.05 Å, where Y had 8 O at 2.30 to 2.46 Å (of which 2 O are now 3.29 Å away), and lies 0.7 Å off the site, and 2 O atoms have moved 0.7 Å towards the defect's site. At a charge of +1, with one unpaired electron and 93% of the atoms' spin on one V, it has 6 O at 1.95 to 2.10 Å, where Y had 8 O at 2.30 to 2.46 Å (of which 2 O are now 3.09 Å away), and lies 0.5 Å off the site. At a charge of 0, with two unpaired electrons and 94% of the atoms' spin on one V, it has 6 O at 2.09 to 2.21 Å, where Y had 8 O at 2.30 to 2.46 Å (of which 2 O are now 2.94 Å away), and lies 0.4 Å off the site. At a charge of −1, with three unpaired electrons and 91% of the atoms' spin on one V, it has 6 O at 2.17 to 2.41 Å, where Y had 8 O at 2.30 to 2.46 Å (of which 2 O are now 2.99 Å away), and lies 0.4 Å off the site. At a charge of −2, with two unpaired electrons and 70% of the atoms' spin on one V, it has 8 O at 2.18 to 2.64 Å, where Y had 8 O at 2.30 to 2.46 Å.", "The defect's own relaxation in DD-RSH-CAM gained 0.36 eV at +2, 0.25 eV at +1, 0.04 eV at 0, 0.01 eV at −1 and 0.00 eV at −2.", "At a charge of −1 the defect can capture a hole from the valence-band top, which frees 5.35 eV. The atoms then move, by 1.7 amu^½ Å in mass-weighted distance, and give 1.35 eV to phonons, so the emission peaks at 4.00 eV. Of that relaxation, 0.45 eV is the correction for the cell's size, mostly for the ions' polarisation beyond it. The motion and its forces are only those within the cell. By the forces that set off that motion, the phonons' mean energy is 70 meV, and so the Huang–Rhys factor is 19. That makes the band 0.72 eV wide at half its height in the cold, and 0.77 eV at 300 K. The two states' parabolas cross 3.0 eV up, which is the classical barrier to capture without light. Any error in DD-RSH-CAM's gap passes into these energies. Stiff modes rule the phonons' mean energy, so the Huang–Rhys factor is a lower bound. This isn't the light of a transition within V's own d or f shells, which wasn't calculated. This hybrid's light, as it's calculated here, wasn't checked against measurement.", "Where V has a partly filled d or f shell, its levels are less sure, since its starting structures and spins come mostly from semilocal functionals, and a hybrid too can misplace such a shell. That near the conduction-band bottom, and at so high a charge, (−1/−2) may not lie in the gap at all, given the error of the correction for the cell's size.", "In the study in r²SCAN, the last electron at a charge of −2 is bound hardly more deeply, if at all, than one that traps itself in the perfect crystal, which gains perhaps 0.25 eV with its self-interaction avoided. So it may belong or pass to the host, and that charge may not be stable. In our tests on oxides of Zn, Cd or main-group metals, DD-RSH-CAM's gap was usually wider than the measured one, in nine of them by 0.7 eV on average. So this gap may be too wide, and levels may lie nearer one edge or both than is given."]}, "run_times": ["HSE06 single point, with a search for lower states, in our DFT code, 2 runs (80 atoms): 205 to 330 s each on 8 vCPUs (AMD EPYC).", "HSE06 relaxation, with a search for lower states, in our DFT code, 8 runs (80 atoms): 130 to 4,071 s each on 8 vCPUs (AMD EPYC, Intel Xeon).", "HSE06 band edges of the host in our DFT code (80 atoms): 66 s on 16 vCPUs (AMD EPYC).", "HSE06 relaxation of the host's own cell in our DFT code (80 atoms): 94 s on 8 vCPUs (AMD EPYC).", "HSE06 band edges of the host in our DFT code (80 atoms): 434 s on 8 vCPUs (Intel Xeon).", "DD-RSH-CAM single point, with a search for lower states, in our DFT code, 2 runs (80 atoms): 325 to 561 s each on 8 vCPUs (AMD EPYC).", "DD-RSH-CAM relaxation, with a search for lower states, in our DFT code, 8 runs (80 atoms): 237 to 5,950 s each on 8 vCPUs (AMD EPYC, Intel Xeon).", "DD-RSH-CAM band edges of the host in our DFT code (80 atoms): 80 s on 16 vCPUs (AMD EPYC).", "DD-RSH-CAM relaxation of the host's own cell in our DFT code (80 atoms): 570 s on 8 vCPUs (Intel Xeon).", "DD-RSH-CAM band edges of the host in our DFT code (80 atoms): 540 s on 8 vCPUs (Intel Xeon).", "HSE06 single point of a reference in our DFT code, 2 runs (1 to 2 atoms): 21 to 32 s each on 8 vCPUs (AMD EPYC).", "r²SCAN single point, with a search for lower states, in our DFT code, 5 runs (80 atoms): 51 to 202 s each on 8 vCPUs (Intel Xeon).", "r²SCAN single point of a reference in our DFT code, 2 runs (1 to 2 atoms): 3 to 11 s each on 8 vCPUs (AMD EPYC, Intel Xeon).", "G₀W₀ of the host in our DFT code (80 atoms): 156 s on 16 vCPUs (Intel Xeon).", "G₀W₀ of a doped supercell in our DFT code (80 atoms): 44 s on 16 vCPUs (AMD EPYC)."]}